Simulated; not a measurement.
{"material": "amorphous Al₀.₅Hf₀.₅O₁.₀₇N₀.₄₆ on 4H-SiC", "family": "amorphous insulators on GaN and silicon carbide", "design": {"channel": "4H-SiC", "host": "Hf", "guest": "Al", "share": 0.5, "nitrogen": 0.3}, "what": "one cell of amorphous Al₀.₅Hf₀.₅O₁.₀₇N₀.₄₆", "formula": "Al22Hf22N20O47", "method": "Quenched from the melt with the learned potential PET-MAD, which also gave the vibrations, and relaxed with its cell in r²SCAN (our DFT code). The gap with vibrations is from one snapshot, so its difference from the gap at rest is noisy. A gap is at Γ. It passes over one filled level for every 20 anions, and up to as many empty ones that are spread over fewer than ten atoms. The optical permittivity is from r²SCAN in VASP.", "check_against_measurements": {"summary": "Barriers for holes were compared with 18 photoemission values from three groups, mostly of simple oxides on GaN. A change of insulator within one group's values was 0.63 eV off, against 1.03 eV for predicting no change, but among the metal oxides alone it was hardly better than predicting no change. Barriers for electrons failed the same check (1.6 eV off, no better than no change), and oxynitrides, the interface's own dipole and the other properties are unchecked.", "properties": {"barrier for holes": {"bar": "missed, with an error in a change of 0.63 eV, where 0.5 was allowed and predicting no change gives 1.03", "least_change_taken_as_resolved": "0.65 eV"}}, "failed": {"barrier for electrons": "an error in a change of 1.63 eV, against a bar of 0.50 and 1.60 for predicting no change"}}, "known_limit": "Against 12 measured cases on GaN and SiC, ten of this method's conduction edges were within about 0.8 eV, as often high as low. MgO's was about 3 eV too low, and that of an oxide of Al and Ti 1.5 eV too high. So a change in the barrier for electrons between insulators was no better than predicting none.", "caveats": ["By our own rule, a cell is partly crystallised if its cations' strongest Bragg peak is over half a perfect crystal's. Glassy ones have 0.15 to 0.4 of it, and some lie between.", "The hybrid's gaps of these glasses can miss those of real films by about 2 eV either way. Silica's is 9.9 eV against a measured 8.9 (Afanas'ev and Stesmans, 2000), and MgO's barriers on GaN are 2.3 eV for holes and 0.1 for electrons, against a measured 1.2 and 2.8 (Supardan and colleagues, 2019)."], "quench_ps": 13.8, "partly_crystallised": false, "density_g_cm3": 6.559, "optical_permittivity_zz": 3.98, "gap_ev": {"r2scan": 3.203, "hse06": 4.046, "dielectric_dependent_pbe0": 4.801, "dielectric_dependent_pbe0_with_vibrations": 4.649}, "cations": {"Al": {"anions_around": 4.273, "median_bond_angstrom": 1.825}, "Hf": {"anions_around": 5.955, "median_bond_angstrom": 2.123}}, "largest_force_left_ev_angstrom": 0.035, "structure_from_learned_potential": {"lattice_angstrom": [[11.222, 0.0, 0.0], [0.0, 11.222, 0.0], [0.0, 0.0, 11.222]], "sites_fractional": [["Al", 0.5438, 0.6015, 0.9129], ["N", 0.2226, 0.5274, 0.2254], ["N", 0.9492, 0.5917, 0.3149], ["Hf", 0.8656, 0.418, 0.6835], ["Hf", 0.4114, 0.9433, 0.2401], ["Hf", 0.5767, 0.507, 0.1898], ["Hf", 0.3752, 0.3977, 0.7735], ["N", 0.59, 0.9089, 0.2387], ["O", 0.0924, 0.8485, 0.714], ["O", 0.0093, 0.9332, 0.9817], ["Hf", 0.605, 0.7636, 0.1192], ["N", 0.8311, 0.4549, 0.489], ["Hf", 0.8135, 0.8531, 0.5338], ["O", 0.2601, 0.3686, 0.4479], ["Al", 0.204, 0.5457, 0.9226], ["O", 0.1333, 0.8839, 0.4388], ["O", 0.7256, 0.2384, 0.9956], ["O", 0.7525, 0.8741, 0.0452], ["O", 0.5405, 0.0232, 0.9415], ["Hf", 0.891, 0.2363, 0.8922], ["Hf", 0.0579, 0.3652, 0.115], ["N", 0.3734, 0.1125, 0.2755], ["N", 0.2108, 0.5878, 0.7606], ["O", 0.1238, 0.5784, 0.4668], ["N", 0.009, 0.5084, 0.6523], ["O", 0.6198, 0.1656, 0.3882], ["Al", 0.2689, 0.905, 0.5075], ["O", 0.1753, 0.7575, 0.2508], ["Al", 0.3456, 0.7978, 0.9443], ["O", 0.5279, 0.2943, 0.8198], ["Hf", 0.5094, 0.2264, 0.2523], ["N", 0.7145, 0.6315, 0.1772], ["O", 0.6609, 0.9298, 0.4639], ["Hf", 0.6603, 0.5931, 0.5667], ["Al", 0.8631, 0.447, 0.3128], ["Hf", 0.699, 0.3198, 0.4596], ["Hf", 0.0541, 0.9192, 0.2917], ["Al", 0.8365, 0.1418, 0.6175], ["Al", 0.762, 0.7112, 0.7891], ["N", 0.581, 0.4352, 0.5194], ["N", 0.7007, 0.3738, 0.2726], ["O", 0.44, 0.3877, 0.3196], ["N", 0.8667, 0.986, 0.6419], ["Al", 0.2146, 0.1377, 0.2451], ["O", 0.9368, 0.8258, 0.1859], ["O", 0.8807, 0.944, 0.3734], ["Hf", 0.3193, 0.6696, 0.1724], ["Al", 0.911, 0.8135, 0.0187], ["O", 0.9858, 0.3407, 0.2989], ["O", 0.1124, 0.0492, 0.8055], ["O", 0.0818, 0.4841, 0.9938], ["Al", 0.2762, 0.3936, 0.2932], ["Al", 0.402, 0.0583, 0.8845], ["O", 0.3089, 0.4183, 0.9412], ["Al", 0.2161, 0.9429, 0.7291], ["O", 0.3034, 0.8286, 0.6427], ["N", 0.9098, 0.7635, 0.839], ["Al", 0.9539, 0.1928, 0.3441], ["N", 0.4853, 0.6726, 0.2676], ["O", 0.3041, 0.1522, 0.9663], ["O", 0.8531, 0.1488, 0.2287], ["O", 0.4253, 0.104, 0.7369], ["Hf", 0.3864, 0.6707, 0.6869], ["Al", 0.8701, 0.6838, 0.2101], ["O", 0.6495, 0.129, 0.1671], ["O", 0.2988, 0.9334, 0.8733], ["N", 0.2344, 0.3065, 0.7003], ["Hf", 0.9545, 0.9465, 0.7921], ["O", 0.7169, 0.6995, 0.4324], ["Hf", 0.7995, 0.5276, 0.9991], ["Al", 0.3077, 0.1759, 0.6405], ["N", 0.9131, 0.2444, 0.7176], ["O", 0.7091, 0.7753, 0.6612], ["O", 0.7538, 0.5615, 0.7242], ["O", 0.1753, 0.0059, 0.1595], ["O", 0.8565, 0.4152, 0.8723], ["Al", 0.7663, 0.2661, 0.1595], ["O", 0.8552, 0.1876, 0.4653], ["Al", 0.9596, 0.5767, 0.4905], ["Al", 0.424, 0.3964, 0.492], ["O", 0.4503, 0.7393, 0.847], ["Al", 0.1168, 0.6171, 0.3131], ["N", 0.0332, 0.2168, 0.0073], ["Al", 0.3271, 0.2917, 0.0441], ["O", 0.4789, 0.6313, 0.0553], ["O", 0.681, 0.6834, 0.9222], ["N", 0.2217, 0.2862, 0.1752], ["O", 0.3866, 0.8837, 0.4049], ["Hf", 0.7188, 0.0274, 0.3234], ["O", 0.6853, 0.2045, 0.6268], ["O", 0.4922, 0.5366, 0.7807], ["Hf", 0.1782, 0.4512, 0.6015], ["O", 0.3578, 0.4956, 0.6068], ["O", 0.8674, 0.3968, 0.1151], ["O", 0.4354, 0.2559, 0.5795], ["N", 0.4823, 0.2995, 0.0883], ["Hf", 0.1308, 0.0674, 0.9851], ["O", 0.2509, 0.6807, 0.9953], ["N", 0.6267, 0.4732, 0.0037], ["Al", 0.587, 0.3232, 0.967], ["O", 0.3892, 0.8462, 0.0887], ["O", 0.9384, 0.7159, 0.5671], ["Al", 0.5433, 0.2037, 0.6865], ["O", 0.9098, 0.6577, 0.0548], ["O", 0.247, 0.0389, 0.5968], ["N", 0.503, 0.6868, 0.5532], ["Hf", 0.0368, 0.6807, 0.7238], ["O", 0.8255, 0.0615, 0.8887], ["Hf", 0.695, 0.0395, 0.0112], ["Hf", 0.5524, 0.7788, 0.409], ["O", 0.0855, 0.1093, 0.335]]}, "structure_after_r2scan": {"lattice_angstrom": [[11.103, -0.01, 0.121], [-0.01, 11.236, -0.009], [0.121, -0.009, 11.269]], "sites_fractional": [["Al", 0.5435, 0.5981, 0.9113], ["N", 0.2212, 0.5231, 0.2263], ["N", 0.9479, 0.5918, 0.314], ["Hf", 0.8604, 0.4196, 0.6847], ["Hf", 0.408, 0.9388, 0.2385], ["Hf", 0.575, 0.5049, 0.1853], ["Hf", 0.377, 0.3942, 0.7712], ["N", 0.5886, 0.9061, 0.2362], ["O", 0.0943, 0.8496, 0.7152], ["O", 0.0127, 0.9338, 0.9807], ["Hf", 0.6033, 0.7613, 0.1119], ["N", 0.8278, 0.4575, 0.4905], ["Hf", 0.8099, 0.8556, 0.5351], ["O", 0.2572, 0.3657, 0.4523], ["Al", 0.2025, 0.5462, 0.9216], ["O", 0.1323, 0.8849, 0.4396], ["O", 0.7306, 0.2392, 0.996], ["O", 0.7556, 0.8783, 0.0465], ["O", 0.5453, 0.0244, 0.9386], ["Hf", 0.899, 0.2408, 0.8916], ["Hf", 0.0616, 0.365, 0.1177], ["N", 0.3764, 0.1089, 0.2734], ["N", 0.2059, 0.5893, 0.7608], ["O", 0.1221, 0.5771, 0.4665], ["N", 0.0037, 0.5118, 0.6521], ["O", 0.6188, 0.1644, 0.3875], ["Al", 0.2679, 0.9052, 0.5084], ["O", 0.1769, 0.7558, 0.2523], ["Al", 0.3433, 0.7974, 0.9446], ["O", 0.529, 0.2913, 0.8217], ["Hf", 0.5102, 0.2261, 0.2532], ["N", 0.7167, 0.6273, 0.1689], ["O", 0.6572, 0.9277, 0.4619], ["Hf", 0.659, 0.5913, 0.5668], ["Al", 0.8616, 0.4483, 0.3165], ["Hf", 0.699, 0.3174, 0.46], ["Hf", 0.0553, 0.919, 0.2931], ["Al", 0.8378, 0.1425, 0.6173], ["Al", 0.7539, 0.7159, 0.7902], ["N", 0.58, 0.4323, 0.5227], ["N", 0.7027, 0.3727, 0.2731], ["O", 0.4395, 0.3864, 0.3237], ["N", 0.8658, 0.9866, 0.6434], ["Al", 0.2175, 0.1355, 0.2418], ["O", 0.9374, 0.8269, 0.1875], ["O", 0.88, 0.9453, 0.3751], ["Hf", 0.3182, 0.6642, 0.1698], ["Al", 0.912, 0.8181, 0.0205], ["O", 0.9844, 0.3411, 0.2986], ["O", 0.1153, 0.0526, 0.8051], ["O", 0.08, 0.484, 0.9956], ["Al", 0.2747, 0.3912, 0.2978], ["Al", 0.4049, 0.0572, 0.8863], ["O", 0.3108, 0.4189, 0.9404], ["Al", 0.2193, 0.944, 0.7304], ["O", 0.3061, 0.8306, 0.6426], ["N", 0.9045, 0.768, 0.836], ["Al", 0.9544, 0.1923, 0.3431], ["N", 0.4861, 0.6696, 0.2622], ["O", 0.3108, 0.154, 0.9698], ["O", 0.8543, 0.1479, 0.2298], ["O", 0.4203, 0.103, 0.7385], ["Hf", 0.3831, 0.6703, 0.6876], ["Al", 0.8716, 0.6836, 0.2072], ["O", 0.65, 0.1288, 0.1657], ["O", 0.2978, 0.9341, 0.8767], ["N", 0.2281, 0.3083, 0.7066], ["Hf", 0.9542, 0.9492, 0.7915], ["O", 0.7153, 0.6983, 0.4318], ["Hf", 0.8082, 0.5268, 0.0026], ["Al", 0.3005, 0.1768, 0.6444], ["N", 0.9117, 0.247, 0.7158], ["O", 0.7031, 0.7773, 0.6614], ["O", 0.7487, 0.5651, 0.7277], ["O", 0.1811, 0.0028, 0.1575], ["O", 0.8622, 0.4174, 0.8702], ["Al", 0.7696, 0.2647, 0.1601], ["O", 0.858, 0.1907, 0.4671], ["Al", 0.9574, 0.5773, 0.4915], ["Al", 0.4216, 0.3957, 0.4942], ["O", 0.4456, 0.7366, 0.8453], ["Al", 0.116, 0.616, 0.3143], ["N", 0.0393, 0.2172, 0.0087], ["Al", 0.3328, 0.2948, 0.0455], ["O", 0.4752, 0.6209, 0.0547], ["O", 0.67, 0.6964, 0.9244], ["N", 0.2259, 0.2853, 0.1774], ["O", 0.3859, 0.8808, 0.4044], ["Hf", 0.7167, 0.024, 0.3214], ["O", 0.6834, 0.2007, 0.6253], ["O", 0.4907, 0.536, 0.7787], ["Hf", 0.1741, 0.4501, 0.606], ["O", 0.3552, 0.4952, 0.6081], ["O", 0.8702, 0.3939, 0.1111], ["O", 0.4321, 0.2591, 0.5882], ["N", 0.4884, 0.3093, 0.0922], ["Hf", 0.1351, 0.0673, 0.9843], ["O", 0.2481, 0.6803, 0.9963], ["N", 0.6338, 0.4753, 0.9938], ["Al", 0.5926, 0.3245, 0.9653], ["O", 0.3992, 0.8415, 0.0843], ["O", 0.9363, 0.7185, 0.5651], ["Al", 0.5413, 0.2003, 0.6883], ["O", 0.916, 0.6627, 0.0509], ["O", 0.2463, 0.0393, 0.5963], ["N", 0.5001, 0.6823, 0.5496], ["Hf", 0.032, 0.6846, 0.722], ["O", 0.833, 0.0655, 0.8894], ["Hf", 0.6982, 0.0424, 0.0101], ["Hf", 0.5506, 0.7751, 0.4069], ["O", 0.0861, 0.108, 0.3318]]}, "run_times": ["r²SCAN and HSE06 on the channel's crystal in our DFT code (8 atoms): 8 s on 16 vCPUs (Intel Xeon).", "melt, quench and vibrations of the glass with PET-MAD, 6 runs (111 atoms): 2,237 to 5,123 s each on 4 vCPUs (AMD EPYC).", "r²SCAN relaxation of the glass in our DFT code, 6 runs (111 atoms): 168 to 415 s each on 16 vCPUs (AMD EPYC, Intel Xeon).", "levels of the glass in our DFT code, once with HSE06 and twice with dielectric-dependent PBE0, 6 runs (111 atoms): 306 to 1,129 s each on 16 vCPUs (AMD EPYC, Intel Xeon).", "melt and quench of the insulator on the channel with PET-MAD, 10 runs (284 atoms): 829 to 1,702 s each on 16 vCPUs (AMD EPYC, Intel Xeon).", "r²SCAN relaxation of the stack in our DFT code, 10 runs (380 atoms): 217 to 517 s each on 16 vCPUs (Intel Xeon)."]}